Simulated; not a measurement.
{"formula": "AgGeSiP3", "space_group": "Cm", "property": "Seebeck coefficient against doping and temperature", "of": {"carriers": "electrons"}, "method": {"name": "Boltzmann equation at a constant relaxation time, on HSE06's bands with spin–orbit coupling, as our own script fitted them to its levels and r²SCAN's", "program": "The DFT code and BoltzTraP2 26.3.1", "known_error": "In our tests on five undoped semimetals at 300 K, it had the wrong sign in two, and missed the measured coefficients by 8 to 79 μV/K, while it gave another, Fe₂VAl, a false gap of about 1 eV. In later tests with the DFT code on ScAs and WSi₂, whose bands overlap by over 1 eV, it had the right signs, and missed their small coefficients by up to 7 μV/K. In our tests on 16 doped crystals with gaps under 1 eV in r²SCAN, it missed 66 measured coefficients by 20 μV/K in the median, and nine in ten by under 70."}, "notes": ["BoltzTraP2 interpolated the bands from 511 k-points that symmetry leaves distinct, and misses further points near the edges by about 4 meV.", "The undoped values hang on the gap, and the coefficient above all on the assumption that electrons and holes have the same relaxation time. At 300 K they hold only for a perfect crystal, since a real one's defects can outnumber so few carriers.", "Each mass is that of one parabolic band with as many electrons and the same conductivity or Seebeck coefficient. Those are of the electrons alone, and count the undoped crystal's own among them.", "The values without an axis are for grains of all orientations side by side. In so low a symmetry the axes are the conductivity's principal ones, which are found anew at each doping and temperature.", "While one sign of carrier conducts, the coefficient depends on how the relaxation time changes with energy, and not on its length. The second set of values has scattering in proportion to the density of states, which in doped crystals missed measurements by more, nearly always falling short, and sometimes had the wrong sign.", "Doping only moves the Fermi level in the static crystal's bands, which is crude at 10²¹ per cm³. Phonon drag and polarons are left out, and whether the crystal can be so doped or so heated isn't calculated."], "caution": "Some of these results are doubtful; see the notes after them.", "values": {"net_doping_per_cm3": [1e+18, 1e+19, 1e+20, 1e+21], "seebeck_coefficient_microvolt_per_K": {"300 K": [-442, -256, -119, -44], "600 K": [-180, -344, -205, -85], "900 K": [-102, -188, -258, -120]}, "seebeck_coefficient_with_scattering_by_density_of_states_microvolt_per_K": {"300 K": [-347, -166, -53, -14], "600 K": [-149, -247, -117, -31], "900 K": [-41, -106, -160, -50]}, "seebeck_coefficient_by_axis_microvolt_per_K": {"best conducting": {"300 K": [-452, -267, -129, -41], "600 K": [-173, -354, -214, -80], "900 K": [-98, -187, -261, -113]}, "second": {"300 K": [-427, -238, -93, -43], "600 K": [-282, -322, -164, -84], "900 K": [-178, -234, -220, -124]}, "third": {"300 K": [-410, -221, -85, -88], "600 K": [-38, -300, -205, -143], "900 K": [-19, -120, -301, -176]}}, "conductivity_over_relaxation_time_1e18_per_ohm_m_s": {"300 K": [0.095, 0.93, 8.3, 71], "600 K": [0.36, 0.9, 7.9, 70], "900 K": [1.8, 2.0, 7.7, 67]}, "conductivity_over_relaxation_time_by_axis_1e18_per_ohm_m_s": {"best conducting": {"300 K": [0.19, 1.9, 18, 180], "600 K": [0.81, 2.0, 18, 170], "900 K": [4.3, 4.8, 18, 160]}, "second": {"300 K": [0.071, 0.68, 5.1, 22], "600 K": [0.18, 0.52, 4.1, 23], "900 K": [0.71, 0.85, 3.4, 22]}, "third": {"300 K": [0.024, 0.22, 1.4, 13], "600 K": [0.081, 0.17, 1.3, 15], "900 K": [0.44, 0.45, 1.5, 18]}}, "undoped_seebeck_coefficient_microvolt_per_K": {"300 K": -177, "600 K": -106, "900 K": -91}, "undoped_seebeck_coefficient_with_scattering_by_density_of_states_microvolt_per_K": {"300 K": -298, "600 K": -94, "900 K": -33}, "undoped_seebeck_coefficient_by_axis_microvolt_per_K": {"best conducting": {"300 K": -120, "600 K": -95, "900 K": -87}, "second": {"300 K": -432, "600 K": -237, "900 K": -170}, "third": {"300 K": -82, "600 K": 42, "900 K": -8}}, "undoped_conductivity_over_relaxation_time_1e18_per_ohm_m_s": {"300 K": 0.0053, "600 K": 0.34, "900 K": 1.8}, "undoped_conductivity_over_relaxation_time_by_axis_1e18_per_ohm_m_s": {"best conducting": {"300 K": 0.011, "600 K": 0.77, "900 K": 4.2}, "second": {"300 K": 0.0031, "600 K": 0.16, "900 K": 0.7}, "third": {"300 K": 0.0014, "600 K": 0.081, "900 K": 0.44}}, "undoped_carriers_of_each_sign_per_cm3": {"300 K": 3.5e+16, "600 K": 2.4e+18, "900 K": 1.4e+19}, "fermi_level_above_the_conduction_band_bottom_eV": {"300 K": [-0.06, 0.01, 0.1, 0.33], "600 K": [-0.14, -0.07, 0.07, 0.32], "900 K": [-0.15, -0.12, 0.02, 0.29]}, "conductivity_mass_in_electron_masses": {"300 K": [0.3, 0.3, 0.34, 0.39], "600 K": [0.34, 0.34, 0.36, 0.4], "900 K": [0.37, 0.37, 0.38, 0.42]}, "seebeck_mass_in_electron_masses": {"300 K": [0.68, 0.72, 0.96, 1.5], "600 K": [0.96, 0.97, 1.1, 1.5], "900 K": [1.2, 1.2, 1.2, 1.5]}, "highest_power_factor_over_relaxation_time_1e10_W_per_m_K2_s": {"300 K": 14, "600 K": 50, "900 K": 96}, "doping_at_that_power_factor_per_cm3": {"300 K": 1e+21, "600 K": 1e+21, "900 K": 1e+21}, "seebeck_coefficient_at_that_power_factor_microvolt_per_K": {"300 K": -44, "600 K": -85, "900 K": -120}, "with_a_coefficient_of_at_least_100_microvolt_per_K": {"highest_power_factor_over_relaxation_time_1e10_W_per_m_K2_s": {"300 K": 12, "600 K": 49}, "doping_at_that_power_factor_per_cm3": {"300 K": 1e+20, "600 K": 7e+20}, "seebeck_coefficient_at_that_power_factor_microvolt_per_K": {"300 K": -101, "600 K": -100}}, "gap_of_these_bands_eV": 0.31}, "structure": {"cell": {"a": 12.743, "b": 3.753, "c": 5.608, "beta": 115.89}, "sites": [["Ag", "2a", 0, 0, 0], ["Ge", "2a", 0.3336, 0, 0.3368], ["Si", "2a", 0.6635, 0, 0.665], ["P", "2a", 0.1735, 0, 0.9139], ["P", "2a", 0.5033, 0, 0.2928], ["P", "2a", 0.8218, 0, 0.5803]], "relaxed_in": "r²SCAN", "starting_structure": "a calculated one from the Open Quantum Materials Database"}, "ground_state": {"method": "r²SCAN", "program": "dft", "energy_above_hull_meV_per_atom": 22, "magnetic_order": "none"}, "notes_on_the_results": {"notes": ["The bands are r²SCAN's, corrected by a fit to HSE06's own levels at 84 k-points. Near the edges the fit misses a point that is left out of it by about 6 meV, on average.", "The bands have a gap of 0.31 eV, against an overlap of 0.07 eV in r²SCAN with spin–orbit coupling.", "Within 0.3 eV of their bottom, the conduction bands have minima at a point near k = (1.24, 0, −0.32) (2 valleys) and at a point near k = (0.63, 0, 0.26) (2 valleys, 0.26 eV higher). Here k is in the reciprocal axes of the conventional cell. Valleys with a barrier of under 15 meV between them count as one.", "If the real crystal has a gap, even HSE06 may leave it too narrow or closed, since the structure was relaxed without one, which can move the bonds that set it.", "The undoped crystal's own electrons and holes change the coefficient by 10 μV/K or more up to 10¹⁹ per cm³ at 600 K and up to 10²⁰ at 900 K, and the second set's often at heavier doping and lower temperature too. Those values hang on the gap, and on giving electrons and holes the same relaxation time.", "The highest power factor is sought among the dopings of 10¹⁷ to 10²¹ per cm³ that give the coefficient the carriers' own sign, and leave the Fermi level within 0.5 eV of the gap. At 300, 600 and 900 K it is still rising at one of those limits. At 300 and 600 K its coefficient is under 100 μV/K in size, so the carriers' own conduction of heat would leave a poor thermoelectric.", "The remaining notes are on the crystal's structure and ground state.", "The ground state's bands, in r²SCAN, touch or overlap only slightly, and that functional can close a real gap."]}, "run_times": {"this_property": ["r²SCAN+SOC single point with band energies, 6 runs (6 atoms, 432 k-points): from 18 s (bands at 7 k-points) to 40 s (bands at 214 k-points) on 16 vCPUs (AMD EPYC), summing to 2.6 min.", "Gaussian-process model of a hybrid's correction to the bands, 4 runs: 2 s each on 4 vCPUs (AMD EPYC), summing to 8 s.", "HSE06+SOC single point with band energies, 3 runs (6 atoms, 72 k-points, light settings): from 90 s to 2.3 min (both of those: bands at 18 k-points) on 16 vCPUs (AMD EPYC), summing to 5.5 min.", "BoltzTraP2, band interpolation and Boltzmann transport (6 atoms, 8 bands, 511 irreducible k-points): 8 s on 4 vCPUs (AMD EPYC).", "BoltzTraP2, band interpolation and search for valleys (6 atoms, 8 bands, 511 irreducible k-points): 8 s on 4 vCPUs (AMD EPYC).", "Together these used 2.2 vCPU-hours."]}}